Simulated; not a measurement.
{"property": "capture of carriers at a defect's level", "host": "4H-SiC", "formula": "SiC", "space_group": "P6_3mc", "defect": "Ga on a site of Si next to a vacancy of C", "symbol": "Ga_Si–v_C", "level": "(+1/0)", "lies_on": "the hexagonal site of Si and the quasi-cubic site of C", "series": ["Capture at the levels of Ga_Si–v_C in 4H-SiC", "Capture at the (+1/0) level of Ga_Si in 4H-SiC, alone and with a neighbouring defect", "Capture at the (+1/0) level of v_C in 4H-SiC, alone and with a neighbouring defect"], "method": "Every value is calculated by DFT, and not measured, in our plane-wave PAW DFT code. Each is under its method's name: the screened hybrid HSE06; DD-r²SCAN, which is r²SCAN with a share of 1/ε∞ = 0.151 of unscreened exact exchange; the middle-range hybrid HISS; or plain r²SCAN, whose gap is too narrow. The cell has 160 sites, on r²SCAN's lattice, with a shifted 2×2×2 k-mesh and smooth cutoffs centred on 390 eV (HSE06, DD-r²SCAN, HISS and r²SCAN). Each charge's start came from a search of many sites, shapes and spins in r²SCAN and HSE06, on an earlier build. HSE06 relaxed those starts. To find two states that a downhill path joins, one charge's structure is then given the other charge and relaxed. Each method relaxed both states at those spins, and followed each along the line through the minima, with closed shells kept unpolarised. Lower electronic states were searched for at both minima's structures, and not at the other points. The points take a looser SCF tolerance than the default, which moved a test's energy by under 0.2 meV. Where the carrier leaves its orbital on the defect, the difference of the two curves is extended as a straight line. Levels have Kumagai and Oba's correction (Phys. Rev. B 89, 195205), and count from that method's own band edges. The ions beyond the cell are added, as a second vibration that a point charge displaces, to the relaxation energies, Huang–Rhys factors, light, barriers and cross-sections. Cross-sections follow Alkauskas, Yan and Van de Walle (Phys. Rev. B 90, 075202), on each method's anharmonic curves. All take HSE06's electron–phonon coupling with the bands within 26 meV of the edge, uncorrected for the cell's charge, and a point charge's Sommerfeld factor at HSE06's harmonic mean mass. That analysis is by our own code. There is no spin–orbit coupling, dispersion term, vibrational entropy or narrowing of the gap by vibrations.", "lab_check": {"result": "This kind missed most of the marks that were set before it was compared with measurements. Only its levels passed. The figures are HSE06's, mostly for Si, Ge and GaN, and no gate oxide or silicon nitride was checked.", "levels": "Passed in HSE06 and DD-r²SCAN, and missed in the other two. 55 of 57 were found, and missed by 0.13 eV on average (10% of the gap), and by up to 0.67. DD-r²SCAN's missed by 0.13, HISS's by 0.18 and r²SCAN's by 0.28. Differences within a host missed by 0.14 eV, which is 90% of their mean size, though those over 0.2 eV had the right sign in 93% of pairs. The only three in oxides (Ga₂O₃ and ZnO) were all about 0.4 eV too shallow (34 to 71% of their depth). HSE06's gaps of GaN and AlN are 8% too narrow, and the other hybrids' 5 to 16% too wide. Oxides' gaps may be further off.", "relaxation_energies": "Missed. 20 were too large by 0.17 eV on average (53% of the measured mean), as an offset and not a factor, and the other hybrids' were larger still. In GaN about 0.07 eV of that comes from how the measured ones are defined. Changes within a host were good to 28%, and those over 0.1 eV had the right sign in 96% of pairs. Ten phonon energies were 37% too low, largely as they leave out the ions beyond the cell.", "light": "Missed. All 16 energies were too low, by 0.45 eV on average (17%; DD-r²SCAN's missed by 12% and HISS's by 11%) and by up to 1.3 in ZnO, though changes over 0.2 eV within a host all had the right sign. Ten widths in GaN were within 11% on average, but their order was unreliable.", "cross_sections": "Missed badly. 30 of 44 got a value. The 16 that release under three times their relaxation energy were off by a median factor of 10, and by up to 10⁵. The other 14 were off by a median factor of about 6,000, and by up to 10¹⁰ or more, nearly all too low, as were all 7 at attractive centres.", "barriers": "Missed. The cross-sections' own had a value for only 11, which missed by 0.02 eV on average, or as much as their size. Of the 16 classical barriers on the curves, 8 were under 0.1 eV, and the rest were 0.12 to 2.3 eV. So a high barrier or a small cross-section here doesn't show that the real capture is slow."}, "known_error": "A random sample, of 69 levels of 25 defects, was repeated in HSE06 in a cell about twice as large, at one k-point. In gaps over 2 eV the levels moved by 0.3% of the gap on average, the relaxation energies by 1.5% of their mean and the barriers by 5% of theirs. In narrower gaps those were 1.3%, 7% and 27%, the last mostly in a few cases. Cross-sections typically moved under twofold, but at worst by over 10⁵ (in Ge). By the later, fuller set of those repeats, about one in nine distances between the minima, and one in seven Huang–Rhys factors, moved by 10% or more. Searching 26 crossings in all coordinates changed their barriers by about 20% of their mean, and lowered 5 by over 0.1 eV. In a small cell, VASP's HSE06 repeated 172 sums of the two relaxation energies to 0.3% of their mean in the wider gaps, and to 0.5% in the narrower. In one more it ended in another electronic state, and was 55% higher. A barrier that rests on an extended curve is rough. Searching 61 defects again, with three times the random moves, found a lower state at 7 of their 183 stable charges (4%).", "definitions": "Q is the mass-weighted distance along the straight line from the higher charge's minimum (x = 0) to the lower's (x = 1). A charge's relaxation energy is its energy at the other's structure above its own minimum. Its phonon energy is from the cell's curvature along Q about that minimum, and its Huang–Rhys factor counts the phonons in its relaxation. A barrier on the curves is the least classical energy at which the two states meet, with the carrier at its band's edge. Tunnelling or a crossing off the line can make a real activation energy far lower, and a repulsive centre's field adds to it. Marcus's is (released − λ)²/4λ, for the mean relaxation energy λ, where the two are within twofold. A capture is inverted if it releases more than the final charge's relaxation energy. Light's energies are vertical ones, between the level and that band's edge. They're given where they lie in the gap and both charges keep the carrier on the defect, and don't show that it glows. A width is at half height, for a Gaussian. It takes one vibration along the line for all those in the cell, and so is narrower than they would give wherever soft and stiff ones both take part. A cross-section is for direct capture by many phonons alone, into one final structure, and is the coefficient over √(3kT/m), with the density-of-states mass. It leaves out capture through excited or hydrogen-like states, other vibrations, Auger capture and light, so a real one can be far larger. The carrier is taken to be in its band, though many oxides trap holes by themselves. A host's atom between the sites, with an empty site beside it, has sometimes just swung aside by about 1 Å, with its bonds whole. A small v is a vacancy.", "band_gap_eV": {"HSE06": 3.14, "DD-r²SCAN": 3.5, "HISS": 3.68, "r²SCAN": 2.61}, "level_above_valence_band_eV": {"HSE06": 2.09, "DD-r²SCAN": 2.18, "HISS": 2.43, "r²SCAN": 1.65}, "distance_between_the_minima_u½Å": {"HSE06": 1.42, "DD-r²SCAN": 1.41, "HISS": 1.42, "r²SCAN": 1.4}, "longest_move_of_an_atom_Å": {"HSE06": 0.13, "DD-r²SCAN": 0.13, "HISS": 0.14, "r²SCAN": 0.13}, "part_of_each_relaxation_energy_from_ions_beyond_the_cell_eV": 0.09, "states": [{"charge": 1, "net_spin_μB": 0, "structure_in_HSE06": "One Ga lies on a 4-fold site of Si, with 3 C at 1.97 Å. A 4-fold site of C is empty, 1.94 Å from the Ga.", "relaxation_energy_eV": {"HSE06": 0.51, "DD-r²SCAN": 0.52, "HISS": 0.56, "r²SCAN": 0.47}, "phonon_energy_meV": {"HSE06": 42, "DD-r²SCAN": 43, "HISS": 44, "r²SCAN": 41}, "Huang_Rhys_factor": {"HSE06": 11.0, "DD-r²SCAN": 11.0, "HISS": 11.0, "r²SCAN": 10.0}}, {"charge": 0, "net_spin_μB": 1, "structure_in_HSE06": "One Ga lies on a 4-fold site of Si, with 3 C at 1.97 to 2.00 Å. A 4-fold site of C is empty, 1.88 Å from the Ga.", "relaxation_energy_eV": {"HSE06": 0.46, "DD-r²SCAN": 0.48, "HISS": 0.51, "r²SCAN": 0.43}, "phonon_energy_meV": {"HSE06": 41, "DD-r²SCAN": 41, "HISS": 43, "r²SCAN": 40}, "Huang_Rhys_factor": {"HSE06": 10.0, "DD-r²SCAN": 10.0, "HISS": 11.0, "r²SCAN": 9.5}}], "electron_capture": {"reaction": "Ga_Si–v_C(+1) + e⁻ → Ga_Si–v_C(0)", "centre": "attractive", "energy_released_eV": {"HSE06": 1.05, "DD-r²SCAN": 1.33, "HISS": 1.25, "r²SCAN": 0.96}, "barrier_rests_on_an_extended_curve_in": "HSE06, DD-r²SCAN, HISS and r²SCAN", "Marcus's_barrier_eV": {"HSE06": 0.16, "DD-r²SCAN": 0.35, "HISS": 0.24, "r²SCAN": 0.14}, "emitted_light_eV": {"HSE06": 0.59, "DD-r²SCAN": 0.85, "HISS": 0.74, "r²SCAN": 0.52}, "its_width_at_0_K_eV": {"HSE06": 0.36, "DD-r²SCAN": 0.37, "HISS": 0.38, "r²SCAN": 0.35}, "absorbed_light_that_frees_the_carrier_eV": {"HSE06": 1.56, "DD-r²SCAN": 1.84, "HISS": 1.8, "r²SCAN": 1.43}, "doubts_on_the_cross_section": "An attractive centre often captures much faster through its hydrogen-like states.", "direct_multiphonon_cross_section_at_300_K_cm²": {"HSE06": 3e-18, "DD-r²SCAN": 1e-19, "HISS": 6e-19, "r²SCAN": 5.4e-18}, "its_range_among_the_hybrids_in_decades": 1.5, "in_HSE06": {"coupling_eV_per_u½Å": 0.002, "coupling_taken_at": "Ga_Si–v_C(0)", "Sommerfeld_factor_at_300_K": 9.5, "coefficient_at_300_K_cm³_per_s": 5.8e-11, "cross_section_cm²": {"150 K": 3.4e-18, "450 K": 3.6e-18}, "its_activation_energy_near_300_K_eV": 0.01}}, "hole_capture": {"reaction": "Ga_Si–v_C(0) + h⁺ → Ga_Si–v_C(+1)", "centre": "neutral", "energy_released_eV": {"HSE06": 2.09, "DD-r²SCAN": 2.18, "HISS": 2.43, "r²SCAN": 1.65}, "Marcus's_barrier_eV": {"HSE06": 1.32, "DD-r²SCAN": 1.42, "HISS": 1.69, "r²SCAN": 0.79}, "emitted_light_eV": {"HSE06": 1.58, "DD-r²SCAN": 1.66, "HISS": 1.88, "r²SCAN": 1.18}, "its_width_at_0_K_eV": {"HSE06": 0.4, "DD-r²SCAN": 0.4, "HISS": 0.42, "r²SCAN": 0.38}, "absorbed_light_that_frees_the_carrier_eV": {"HSE06": 2.55, "DD-r²SCAN": 2.65, "HISS": 2.94, "r²SCAN": 2.08}, "doubts_on_the_cross_section": "In HSE06 the capture releases over three times its relaxation energy, where one vibration gives far too little, and other routes usually take over.", "direct_multiphonon_cross_section_at_300_K_cm²": {"HSE06": 6.2e-24, "DD-r²SCAN": 1.3e-24, "HISS": "under 1e-24", "r²SCAN": 5.3e-21}, "in_HSE06": {"coupling_eV_per_u½Å": 0.013, "coupling_taken_at": "Ga_Si–v_C(+1)", "Sommerfeld_factor_at_300_K": 1.0, "coefficient_at_300_K_cm³_per_s": 5.7e-17, "cross_section_cm²": {"150 K": 1.7e-24, "450 K": 3.6e-23}, "its_activation_energy_near_300_K_eV": 0.09}}, "agreement_between_methods": {"the_level_lies": {"in the gap's upper half": "HSE06, DD-r²SCAN, HISS and r²SCAN"}, "the_lower_barrier_on_the_curves_is": {"the electron's": "HSE06, DD-r²SCAN, HISS and r²SCAN"}, "the_electron's_capture_is": {"inverted": "HSE06, DD-r²SCAN, HISS and r²SCAN"}, "the_hole's_capture_is": {"inverted": "HSE06, DD-r²SCAN, HISS and r²SCAN"}, "range_of_λ_among_the_hybrids_as_percent_of_its_mean": 9}, "atoms_in_HSE06": {"orbital_that_takes_the_carrier": "By Löwdin's projections at x = 0.5 and one k-point, which can make like atoms differ, it has 39% on Si3 (mostly p), 10% on Si1 (mostly p) and 10% on Si2 (mostly p), and 6% on the half of the atoms that is furthest from the defect.", "bonds_and_near_distances_that_change_most_Å_from_+1_to_0": ["Si2–Si1 3.205 → 2.946", "Si3–Ga1 3.249 → 3.106", "Si2–Ga1 3.185 → 3.076", "Si2–C4 1.859 → 1.916", "C5–Si1 1.860 → 1.916", "C7–Si3 1.841 → 1.893", "Si5–C8 1.923 → 1.885", "Si4–C6 1.923 → 1.885", "C3–Ga1 1.970 → 1.997"], "shortest_distances_between_a_vacancy's_neighbours_Å": ["Si–Si 3.21 → 2.95 (3.08 in the perfect crystal)", "Ga–Si 3.18 → 3.08 (3.08 in the perfect crystal)", "Si–Ga 3.18 → 3.08 (3.08 in the perfect crystal)", "Si–Ga 3.25 → 3.11 (3.08 in the perfect crystal)", "Si–Si 3.27 → 3.20 (3.08 in the perfect crystal)", "Si–Si 3.28 → 3.20 (3.08 in the perfect crystal)"], "columns": "atom | place at x = 0, in Å from the defect's middle | move to x = 1, in Å | moments at x = 0 and 1, in μB | Bader charges likewise", "nearest_atoms": ["Ga1 | 0.79 -0.46 0.33 | -0.04 0.02 -0.04 | 0.00 0.03 | 1.15 1.18", "C1 | 2.35 0.52 -0.37 | 0.00 0.00 -0.01 | 0.00 0.01 | -2.59 -2.60", "Si1 | -2.39 -0.47 0.34 | 0.07 0.11 0.03 | 0.00 0.10 | 2.28 2.15", "Si2 | -0.79 2.31 0.34 | -0.06 -0.12 0.03 | 0.00 0.10 | 2.28 2.15", "C2 | 0.73 -2.30 -0.37 | 0.00 0.00 -0.01 | 0.00 0.01 | -2.59 -2.60", "C3 | 0.73 -0.42 2.29 | -0.01 0.01 -0.01 | 0.00 0.01 | -2.59 -2.60", "Si3 | -0.79 0.45 -2.36 | 0.05 -0.03 0.07 | 0.00 0.31 | 2.42 2.08", "C4 | 0.75 3.10 -0.33 | -0.04 -0.05 0.01 | 0.00 0.00 | -2.83 -2.81", "C5 | -2.31 -2.20 -0.33 | 0.02 0.06 0.01 | 0.00 0.00 | -2.83 -2.81", "C6 | 0.76 1.35 -2.83 | 0.02 0.00 -0.05 | 0.00 0.04 | -2.84 -2.86", "C7 | -2.33 1.35 -2.83 | 0.02 -0.01 -0.01 | 0.00 0.03 | -2.84 -2.83", "C8 | -0.79 -1.33 -2.83 | 0.01 -0.02 -0.05 | 0.00 0.04 | -2.84 -2.86", "Si4 | 0.75 1.35 -4.75 | 0.01 0.00 -0.01 | 0.00 0.02 | 2.85 2.85", "Si5 | -0.79 -1.33 -4.75 | 0.00 -0.01 -0.01 | 0.00 0.02 | 2.85 2.85"]}, "curves_in_HSE06": {"columns": "x | Q in u½Å | the cell's energy in eV above its own minimum, of Ga_Si–v_C(+1) | of Ga_Si–v_C(0). Brackets mark a point that the curve leaves out, as one charge's electrons are changing their state there or before it, and a dash one that wasn't obtained.", "points": ["-2.48 | -3.53 | 2.594 | –", "-1.82 | -2.58 | 1.397 | –", "-1.19 | -1.69 | 0.599 | –", "-0.58 | -0.82 | 0.140 | (0.663)", "0.00 | 0.00 | 0.000 | 0.374", "0.25 | 0.36 | 0.026 | 0.214", "0.50 | 0.71 | 0.106 | 0.096", "0.75 | 1.07 | 0.237 | 0.024", "1.00 | 1.42 | 0.420 | 0.000", "1.60 | 2.27 | 1.060 | 0.147", "2.20 | 3.13 | 1.984 | 0.611", "2.80 | 3.98 | 3.160 | 1.413", "3.41 | 4.85 | 4.631 | 2.621"]}, "host_crystal": {"primitive_cell_Å": ["3.0779 0.0000 0.0000", "-1.5390 2.6655 0.0000", "0.0000 0.0000 10.0772"], "supercell_matrix": [[0, 4, 0], [2, -1, -1], [-5, -2, 0]], "nearest_image_Å": 12.3, "means_over_directions_in_r²SCAN": {"optical_permittivity": 6.64, "static_permittivity": 10.0, "mean_longitudinal_optical_phonon_meV": 121}, "masses_of_one_band_and_valley_in_HSE06": {"electron": {"density_of_states": 0.35, "harmonic_mean": 0.34}, "hole": {"density_of_states": 1.6, "harmonic_mean": 0.68}}}, "run_times": ["HSE06 relaxation and search for lower electronic states in our DFT code, 3 runs (159 atoms): 23 to 25 s each on one H200.", "HSE06 in our DFT code: both charges' relaxations, the points of both curves, and the searches for lower electronic states (159 atoms): 149 s on one H200.", "HSE06 relaxation of the perfect supercell, and band edges in the primitive cell, in our DFT code (160 atoms): 12 s on one H200.", "HSE06 electron–phonon couplings with the band edges in our DFT code (159 atoms): 96 s on one H200.", "DD-r²SCAN in our DFT code: both charges' relaxations, the points of both curves, and the searches for lower electronic states (159 atoms): 232 s on one H200.", "DD-r²SCAN relaxation of the perfect supercell, and band edges in the primitive cell, in our DFT code (160 atoms): 15 s on one H100.", "HISS in our DFT code: both charges' relaxations, the points of both curves, and the searches for lower electronic states (159 atoms): 183 s on one H200.", "HISS relaxation of the perfect supercell, and band edges in the primitive cell, in our DFT code (160 atoms): 33 s on one H200.", "r²SCAN in our DFT code: both charges' relaxations, the points of both curves, and the searches for lower electronic states (159 atoms): 1,327 s on 32 vCPUs (Intel Xeon).", "r²SCAN relaxation of the perfect supercell, and band edges in the primitive cell, in our DFT code (160 atoms): 17 s on 32 vCPUs (AMD EPYC)."]}